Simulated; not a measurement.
{"title": "A matched pair for the selective deposition of HfO₂: Hf(NMe₂)₄, with SiMe₃(NMe₂) as the inhibitor, on Mo₂N(001) and on HfO₂", "precursor": "Hf(NMe₂)₄ [tetrakis(dimethylamido)hafnium]", "inhibitor": "SiMe₃(NMe₂) [(dimethylamino)trimethylsilane]", "co-reactant": "H₂O [water]", "series": ["Selective deposition: Hf(NMe₂)₄ [tetrakis(dimethylamido)hafnium], after SiMe₃(NMe₂) [(dimethylamino)trimethylsilane], on two surfaces. The first is each member in turn, and the second is amorphous HfO₂ with 6.7 OH per nm²"], "method": "Plane-wave PAW DFT, on periodic slabs. Learned potentials quenched any glass and proposed the poses and paths, and r²SCAN+rVV10 refined the lowest, so it gives the structures, bond lengths and charges. The other functionals' energies are single points on those structures, with hybrids only where the slab has a gap. A lower pose or path may exist, and only a few sorts of first reaction were searched. On a layer those were up to three sorts at what is left of the surface, and one attack on the inhibitor.", "known_errors": "Such calculations failed our test of whether they predict a measured selectivity. A kinetic rule, which we fixed beforehand, turned their energies into a call of growth on one surface, on the other, or with no selectivity. It was right for 22 of 50 published cases (44%), where always saying “no selectivity” is right for 25. Of the 25 selective cases it got 6 and had 3 backwards, and it called 9 of the other 25 selective. Where all the functionals agreed it was right for 19 of 38. On 24 further cases it got 11, as does that same guess. This tests the slabs, the energies and that rule together, and says nothing of any one energy's accuracy. The simpler comparisons of rates that are given here weren't tested themselves, and neither they nor the methods' agreement should be read as a forecast of whether or where a film grows. Each surface is one small, ideal patch, which is taken to stay as it is. A rate is that of the most reactive site that was found, however scarce, so a face with few such sites can seem as reactive as one with many. Steps, grain boundaries, dirt, later reactions, the precursor's decomposition in the gas and the growth of nuclei are left out, so a ratio of first steps' rates isn't a film's selectivity. This method's transition states missed our check against measurements: r²SCAN+rVV10 put 18 of 19, mostly of small molecules on silicon and metals, lower against the gas than experiments do, and was off by 0.38 eV on average (76% of their mean size, or 3.7 decades in a rate at 250 °C), and rev-vdW-DF2 by 0.30 eV (59%). A second check judged r²SCAN+rVV10's mean errors by pass marks that we fixed beforehand. Its measurements are mostly of small molecules, and its desorptions mostly of weakly bound ones, near 200 K. The 55 free-energy barriers to desorption from metals were 22% off, mostly too high, which passes, but is no better than guessing one value for all (rev-vdW-DF2 was 30% off, mostly too low, and misses). Without Au and Ag r²SCAN+rVV10's error is 32%, which would miss. The 31 on bare oxides and graphite were 18% off, which passes (rev-vdW-DF2 was 29% off, and misses). The 20 prefactors of desorption were 1.5 decades off, mostly too high, which only just passes, but is no better than guessing one value for all. The 16 free-energy barriers to a first reaction on metals were 26% off, mostly too low, which misses (rev-vdW-DF2 was 26% off, mostly too low, and misses). The 14 free-energy barriers to a layer's decomposition on metals were 51% off, mostly too high, which misses, and is no better than guessing one value for all (rev-vdW-DF2 was 50% off, and misses). The worst was four times too high, in a perfect layer that left its fragments no free site, and 3 more layers gave no value. The 10 chances that a precursor reacts at a collision were 4.2 decades off, too high in 8, which misses, and is no better than guessing one value for all (rev-vdW-DF2 was 4.0 decades off, too high in 8, and misses). About half of those references are our estimates from the dose that saturates a face, whereas the calculation is for its best site. The 12 chances that H₂ or CH₄ reacts at a collision with a metal were 1.6 decades off, too high in 12, which passes (rev-vdW-DF2 was 1.0 decades off, too high in 10, and passes). The 43 full layers' densities were 27% off, which misses. On metals the outcome was right for 42 of 43 molecules that react on heating, and 18 of 27 that leave whole, which misses. Another 5 of its slowest cases hadn't ended. No rate was checked for a precursor of Mo, Ru or Hf, on a native oxide, or for any precursor on a layer. The Mo₂N(001) slab isn't in its lowest form. The values here count from the slab as it was prepared, unless they say otherwise.", "definitions": "Energies are electronic ones, in eV, with no zero-point term. A binding energy, a top and a reaction energy count from the surface and the molecule apart, and are negative where they lie lower. A reaction's top is its highest saddle, or what stands in for one, and its products may lie higher still. Its barrier is that top above the whole molecule's bound state, as it's given. No barrier was searched between that state and the gas or a path's start, so the desorption barrier is taken as the binding's size. A reaction's values are those of the site where its path was followed, and its product may lie lower at another. A table of the fastest reaction's rates takes each method's own fastest at each temperature. But on a layer each reaction's way in from the gas was followed too, and gives the top where it's the harder step. A layer's loss counts from the intact layer, with any co-reactant apart. It's that of one of the better-held molecules, so a weaker one may go sooner, and the last ones later. A method that has no value for it is given r²SCAN+rVV10's in the fates. Those and the uptakes are a freshly dosed layer's, before any co-reactant. A star marks what is bound to the surface, and ·H a molecule or ligand that has taken up a hydrogen.", "rates": {"about": "Rates are by transition-state theory, from each named method's energies on r²SCAN+rVV10's structures, with a value for each temperature. The spread is the range of the methods' logarithms. rev-vdW-DF2 and optB88-vdW are close kin, so their agreement shows little. Gases are ideal, with their translation, rigid rotation, symmetry number and spin. Calculated vibrations are r²SCAN+rVV10's harmonic ones, of the whole molecule and of the surface's light atoms that it engages. A small imaginary one counts as real, and any under 50 cm⁻¹ is raised to that. Estimated vibrations come from a rule of ours, which turns a gas's rigid motions into soft vibrations and is fitted to calculated ones, so their prefactors are only typical ones. On 919 calculated states, most of them outside that fit, it misses the free energy's thermal part by 12% on average (about 13-fold in a rate at 280 °C), and by far more with bulky ligands, so it's shifted to match a like calculated state where there is one. For a bulky precursor that is bonded or reacting on an insulator's layer, that shift instead comes from fits of ours to how tightly its structure is held, made on about 4,000 calculated states. With each face left out in turn, they miss those states' thermal part by 5% on average (about threefold in a rate at 250 °C). They're less sure in the most crowded states, and at a top that is no saddle. On a conductor's layer the same fits are used, and are less sure, since they were made on insulators. They're corrected there by half of their mean miss on the clean face, for that precursor or else for others. Every site is taken to cover 0.2 nm², to match the calculated one, to ignore its neighbours and to trap each molecule that strikes it while it's empty. Desorption follows from that by detailed balance. “At once” marks a constant over kT/h, about 10¹³ s⁻¹, where this theory fails and no spread is given. A reaction's rate is how fast an unreacted site is converted for good, if that were its only reaction. A product can fall back until its by-product leaves, or until a further step uses it up, which is assumed to take a second. Only the time that a site spends unreacted is counted, so a rate can exceed that step's. A layer's group that leaves as a molecule counts as lost only once it's in the gas. An H atom that splits off an arriving molecule on a metal is assumed not to return. The rate includes the wait for a molecule, so it can't exceed the collisions, and methods that all reach that limit may still differ on the barrier. Tunnelling, other conformers and a weakly bound molecule's free gliding are left out, so the spread isn't the whole error. These are single steps on an ideal face, and not rates of growth.", "celsius": [150, 250, 350], "pressures_Pa": {"precursor": 10, "inhibitor": 100, "co-reactant": 100}}, "surfaces": {"Mo₂N(001)": {"is": "bare β-Mo₂N(001)", "note": "In r²SCAN+rVV10 this slab is slightly lower with weak magnetic moments, which may be an artefact of the functional.", "work_function_eV": {"r²SCAN+rVV10": 3.78}}, "HfO₂": {"is": "amorphous HfO₂ with 6.7 OH per nm²", "note": "This is one patch of 1.2 nm² of one glass, whose sites differ from each other and from other patches'.", "slab's_band_edges_from_the_vacuum_eV": {"r²SCAN+rVV10": {"highest_filled": -5.69, "lowest_empty": -1.4}, "HSE06-D3(BJ)": {"highest_filled": -6.39, "lowest_empty": -1.07}}}}, "precursor_on_the_clean_surfaces": {"Mo₂N(001)": {"cell": "1.44 nm², 96 atoms before the gas, 3×3 k-points and 510 eV", "whole_molecule": {"held_by": "1 bond between its Hf and the face's N and 3 bonds between its N and the face's Mo", "shortest_distances_Å": {"its Hf to the face's N": 2.29, "its N to the face's Mo": 2.25}, "its_most_stretched_bond": "Hf–N, by 9%", "bader_charge_of_the_bound_molecule_e": -0.24, "binding_energy_eV": {"r²SCAN+rVV10": -4.12, "rev-vdW-DF2": -3.51, "optB88-vdW": -3.63, "spread": "0.61 eV (15%)"}, "vibrations": "calculated", "desorption": {"log10_rate_constant_per_second": {"r²SCAN+rVV10": [-24.6, -15.4, -9.1], "rev-vdW-DF2": [-17.3, -9.5, -4.2], "optB88-vdW": [-18.7, -10.6, -5.1], "spread": [7.3, 5.9, 4.9]}}}, "fastest_reaction_by_r²SCAN+rVV10_at_250_C": {"equation": "Hf(NMe₂)₄ → C₈H₂₃HfN₄* + H*, by C–H scission, on the face's metal atoms", "doubts": ["Some of these results are doubtful; see the notes after them."], "sort": "scission of one of its C–H bonds on the face's metal atoms", "lengths_at_its_top_Å": {"C–H, parting": 1.6}, "bader_charge_of_the_gas's_atoms_at_its_end_e": -0.97, "reaction_energy_eV": {"r²SCAN+rVV10": -4.35, "rev-vdW-DF2": -3.72, "optB88-vdW": -3.8, "spread": "0.63 eV (14%)"}, "vibrations": "calculated", "notes_on_the_results": {"doubts": ["By r²SCAN+rVV10 at 250 °C its H could return within a second, so its rate holds only if that H is carried off."]}}, "other_reactions": [{"equation": "Hf(NMe₂)₄ → Hf(NMe₂)₃* + NMe₂*", "doubts": ["Some of these results are doubtful; see the notes after them."], "r²SCAN+rVV10": {"reaction_energy_eV": -3.66}, "notes_on_the_results": {"doubts": ["At 250 °C its product mostly falls back.", "Its saddle is very loose, or another motion's."]}}]}, "HfO₂": {"cell": "1.19 nm², 105 atoms before the gas, 1×1 k-points and 540 eV", "doubts": ["Some of these results are doubtful; see the notes after them."], "whole_molecule": {"held_by": "1 bond between its Hf and the face's O, 1 bond between its N and the face's Hf and 1 hydrogen bond between its N and the face's H", "shortest_distances_Å": {"its Hf to the face's O": 2.13, "its N to the face's Hf": 2.33, "its N to the face's H": 1.88}, "its_most_stretched_bond": "Hf–N, by 11%", "bader_charge_of_the_bound_molecule_e": 0.07, "binding_energy_eV": {"r²SCAN+rVV10": -2.19, "rev-vdW-DF2": -1.83, "optB88-vdW": -2.14, "HSE06-D3(BJ)": -2.18, "ωB97M-V": -2.24, "spread": "0.41 eV (19%)"}, "vibrations": "calculated", "desorption": {"log10_rate_constant_per_second": {"r²SCAN+rVV10": [-2.5, 2.2, 5.5], "rev-vdW-DF2": [1.7, 5.7, 8.3], "optB88-vdW": [-1.9, 2.7, 5.9], "HSE06-D3(BJ)": [-2.4, 2.3, 5.5], "ωB97M-V": [-3.2, 1.7, 5.0], "spread": [4.9, 4.0, 3.3]}}}, "fastest_reaction_by_r²SCAN+rVV10_at_250_C": {"equation": "O–H* + Hf(NMe₂)₄ → O–Hf(NMe₂)₃* + HNMe₂", "doubts": ["Some of these results are doubtful; see the notes after them."], "sort": "exchange of its NMe₂ with the face's O–H", "lengths_at_its_top_Å": {"O–H, parting": 1.1, "H–N, forming": 1.5, "Hf–O, forming": 2.56}, "desorption_barrier_of_the_by_product_eV": {"r²SCAN+rVV10": 1.08, "rev-vdW-DF2": 0.94, "optB88-vdW": 1.08, "HSE06-D3(BJ)": 0.92, "ωB97M-V": 1.17, "spread": "0.25 eV (23%)"}, "vibrations": "calculated and estimated", "notes_on_the_results": {"doubts": ["Another proposed path, which might be lower, came to nothing in DFT."]}}, "other_reactions": [{"equation": "Hf(NMe₂)₄ → HfC₈H₂₄N₄(H)*, with what it took from the face in brackets", "no_result": "DFT followed it, but its top, its product or its rate was unsound, so its values are left out. As calculated it wasn't clearly faster than those that are given, though it might be."}, {"equation": "Hf(NMe₂)₄ → Hf(NMe₂)₃* + NMe₂*", "no_result": "DFT followed it, but its top, its product or its rate was unsound, so its values are left out. As calculated it wasn't clearly faster than those that are given, though it might be."}], "notes_on_the_results": {"doubts": ["The face has rearranged under the bound molecule, in that 1 of its Hf–O bonds parted. The binding includes that, and no barrier to it was searched for."]}}}, "inhibitor_on_the_clean_surfaces": {"Mo₂N(001)": {"cell": "1.44 nm², 96 atoms before the gas, 3×3 k-points and 510 eV", "whole_molecule": {"held_by": "1 bond between its N and the face's Mo", "shortest_distances_Å": {"its N to the face's Mo": 2.4}, "its_most_stretched_bond": "Si–N, by 4%", "bader_charge_of_the_bound_molecule_e": -0.07, "binding_energy_eV": {"r²SCAN+rVV10": -1.63, "rev-vdW-DF2": -1.35, "optB88-vdW": -1.44, "spread": "0.28 eV (17%)"}, "vibrations": "calculated", "desorption": {"log10_prefactor_per_second_at_250_C": 19.7, "log10_rate_constant_per_second": {"r²SCAN+rVV10": [1.1, 4.7, 7.1], "rev-vdW-DF2": [4.4, 7.4, 9.3], "optB88-vdW": [3.4, 6.6, 8.7], "spread": [3.3, 2.7, 2.2]}}}, "fastest_reaction_by_r²SCAN+rVV10_at_250_C": {"equation": "SiMe₃(NMe₂) → C₅H₁₄NSi* + H*, by C–H scission, on the face's metal atoms", "sort": "scission of one of its C–H bonds on the face's metal atoms", "lengths_at_its_top_Å": {"C–H, parting": 1.48}, "bader_charge_of_the_gas's_atoms_at_its_end_e": -0.93, "reaction_energy_eV": {"r²SCAN+rVV10": -2.07, "rev-vdW-DF2": -1.79, "optB88-vdW": -1.81, "spread": "0.28 eV (14%)"}, "vibrations": "calculated", "log10_prefactor_per_second_at_250_C": 12.3}, "other_reactions": [{"equation": "SiMe₃(NMe₂) → SiMe₃* + NMe₂*", "r²SCAN+rVV10": {"reaction_energy_eV": -1.58}, "notes_on_the_results": {"doubts": ["At 250 °C its product mostly falls back."]}}]}, "HfO₂": {"cell": "1.19 nm², 105 atoms before the gas, 1×1 k-points and 540 eV", "whole_molecule": {"held_by": "1 bond between its N and the face's Hf", "shortest_distances_Å": {"its N to the face's Hf": 2.73}, "its_most_stretched_bond": "Si–N, by 4%", "bader_charge_of_the_bound_molecule_e": 0.02, "binding_energy_eV": {"r²SCAN+rVV10": -1.17, "rev-vdW-DF2": -0.89, "optB88-vdW": -1.18, "HSE06-D3(BJ)": -1.27, "ωB97M-V": -1.31, "spread": "0.42 eV (36%)"}, "vibrations": "calculated", "desorption": {"log10_prefactor_per_second_at_250_C": 19.3, "log10_rate_constant_per_second": {"r²SCAN+rVV10": [6.9, 9.3, 10.9], "rev-vdW-DF2": [10.4, 12.1, "at once"], "optB88-vdW": [6.9, 9.3, 10.9], "HSE06-D3(BJ)": [5.8, 8.4, 10.1], "ωB97M-V": [5.3, 8.0, 9.8], "spread": [5.1, 4.1, null]}}}, "fastest_reaction_by_r²SCAN+rVV10_at_250_C": {"equation": "O–H* + SiMe₃(NMe₂) → O–SiMe₃* + HNMe₂", "sort": "exchange of its NMe₂ with the face's O–H", "lengths_at_its_top_Å": {"O–H, parting": 1.67, "H–N, forming": 1.04, "Si–O, forming": 1.85}, "reaction_energy_with_the_by_product_in_the_gas_eV": {"r²SCAN+rVV10": -0.96, "rev-vdW-DF2": -0.85, "optB88-vdW": -0.94, "HSE06-D3(BJ)": -1.02, "ωB97M-V": -0.95, "spread": "0.17 eV (18%)"}, "desorption_barrier_of_the_by_product_eV": {"r²SCAN+rVV10": 0.95, "rev-vdW-DF2": 0.84, "optB88-vdW": 1.01, "HSE06-D3(BJ)": 0.97, "ωB97M-V": 0.93, "spread": "0.17 eV (18%)"}, "vibrations": "calculated", "log10_prefactor_per_second_at_250_C": 11.8}, "other_reactions": [{"equation": "SiMe₃(NMe₂) → SiMe₃* + NMe₂*, with further changes of bonds", "doubts": ["Some of these results are doubtful; see the notes after them."], "r²SCAN+rVV10": {"reaction_energy_eV": -1.41}, "notes_on_the_results": {"doubts": ["Bonds other than its own changed too, and the energies include that.", "Its reaction energy is that of a lower form of the product, to which no way was calculated."]}}]}}, "inhibitor_layers": {"Mo₂N(001)": {"form": "a layer of SiC₅H₁₄N from SiMe₃(NMe₂), held by C–Mo and N–Mo bonds (SiMe₃(NMe₂) → SiC₅H₁₄N* + ½ H₂)", "molecules_in_the_cell": 2, "molecules_per_nm2": 1.4, "height_Å": 5.1, "bonds_to_the_face": {"C–Mo": {"for_each_molecule": 1.0, "mean_Å": 2.24}, "N–Mo": {"for_each_molecule": 1.0, "mean_Å": 2.36}}, "share_of_the_face_hidden_from_above": 0.59, "widest_opening_from_above_Å": 4.3, "widest_opening_with_one_missing_Å": 9.4, "energy_of_adding_the_first_eV": {"r²SCAN+rVV10": -1.63, "rev-vdW-DF2": -1.35, "optB88-vdW": -1.44, "spread": "0.28 eV (17%)"}, "loss_by_heat": {"equation": "C₅H₁₄NSi* → CH₂* + C₄H₁₂NSi*", "doubts": ["Only the scission of one of each molecule's Si–C bonds was searched. Its other bonds may part far sooner.", "Some of these results are doubtful; see the notes after them."], "reaction_energy_eV": {"r²SCAN+rVV10": 1.19, "rev-vdW-DF2": 1.13, "optB88-vdW": 1.19, "spread": "0.06 eV (5%)"}, "vibrations": "calculated and estimated", "log10_rate_of_crossing_its_top_per_molecule_per_second": {"r²SCAN+rVV10": [-6.8, -3.1, -0.5], "rev-vdW-DF2": [-5.3, -1.9, 0.5], "optB88-vdW": [-6.2, -2.6, -0.1], "spread": [1.5, 1.2, 1.0]}, "notes_on_the_results": {"doubts": ["By r²SCAN+rVV10 at 250 °C its product mostly falls back, so its rate of crossing is an upper limit on its decomposing by this path.", "In C₅H₁₄NSi* → CH₂* + C₄H₁₂NSi* nothing was followed to the gas. Its products lie where the path ended, which may be far above their lowest places. So the molecule may decompose nearly as fast as it crosses that top."]}}}, "HfO₂": {"height_Å": 3.5, "bonds_to_the_face": {"Si–O": {"for_each_molecule": 1.0, "mean_Å": 1.66}}, "share_of_the_face_hidden_from_above": 0.76, "widest_opening_from_above_Å": 3.5, "widest_opening_with_one_missing_Å": 5.1, "face's_protons_left_in_the_cell": {"O–H": 5}, "energy_of_adding_the_first_eV": {"r²SCAN+rVV10": -1.02, "rev-vdW-DF2": -0.89, "optB88-vdW": -1.01, "HSE06-D3(BJ)": -1.08, "ωB97M-V": -1.03, "spread": "0.19 eV (19%)"}, "loss_by_heat": {"equation": "C₃H₉OSi* + H* → C₃H₁₀OSi", "note": "In r²SCAN+rVV10 its top is crossed far faster than this, and the rate is set by the escape of what leaves.", "reaction_energy_with_the_by_product_adsorbed_eV": {"r²SCAN+rVV10": 0.79, "rev-vdW-DF2": 0.72, "optB88-vdW": 0.72, "HSE06-D3(BJ)": 0.78, "ωB97M-V": 0.82, "spread": "0.10 eV (13%)"}, "reaction_energy_with_the_by_product_in_the_gas_eV": {"r²SCAN+rVV10": 2.28, "rev-vdW-DF2": 2.02, "optB88-vdW": 2.25, "HSE06-D3(BJ)": 2.31, "ωB97M-V": 2.36, "spread": "0.34 eV (15%)"}, "vibrations": "calculated", "log10_rate_per_molecule_per_second": {"r²SCAN+rVV10": [-7.8, -2.8, 0.5], "rev-vdW-DF2": [-4.7, -0.3, 2.6], "optB88-vdW": [-7.4, 0.8], "HSE06-D3(BJ)": [-8.2, -3.1, 0.3], "ωB97M-V": [-8.7, -3.6, -0.1]}}, "loss_by_H₂O": {"equation": "C₃H₉OSi* + H₂O → C₃H₁₀OSi + OH*", "reaction_energy_with_the_by_product_in_the_gas_eV": {"r²SCAN+rVV10": 0.47, "rev-vdW-DF2": 0.45, "optB88-vdW": 0.6, "HSE06-D3(BJ)": 0.62, "ωB97M-V": 0.55, "spread": "0.17 eV (36%)"}, "vibrations": "calculated", "log10_rate_per_molecule_per_second": {"r²SCAN+rVV10": [0.6, 1.0, 1.1], "rev-vdW-DF2": [0.1, 0.3, 0.5], "optB88-vdW": [0.1, 0.5, 0.7], "HSE06-D3(BJ)": [-0.7, -0.3, 0.0], "ωB97M-V": [-0.4, 0.3, 0.5], "spread": [1.3, 1.3, 1.1]}}}}, "precursor_on_a_full_layer": {"Mo₂N(001)": {"cell": "1.44 nm², with 138 atoms in the slab and its layer, 2×2 k-points and a cutoff of 510 eV", "whole_molecule": {"held_by": "no bond or hydrogen bond, going by distances", "shortest_distances_Å": {"its H to the face's Mo": 2.23}, "height_of_its_Hf_above_the_undisturbed_layer's_highest_heavy_atom_Å": 1.0, "bader_charge_of_the_bound_molecule_e": -0.03, "binding_energy_eV": {"r²SCAN+rVV10": -1.07, "rev-vdW-DF2": -0.89, "optB88-vdW": -1.22, "spread": "0.33 eV (31%)"}, "vibrations": "estimated", "desorption": {"log10_prefactor_per_second_at_250_C": 19.1, "log10_rate_constant_per_second": {"r²SCAN+rVV10": [7.7, 9.9, 11.3], "rev-vdW-DF2": [9.8, 11.6, 12.8], "optB88-vdW": [5.9, 8.5, 10.1], "spread": [3.9, 3.1, 2.7]}}}, "fastest_reaction_by_r²SCAN+rVV10_at_250_C": {"equation": "Hf(NMe₂)₄ → C₈H₂₃HfN₄* + H*, by C–H scission, on the face's metal atoms", "doubts": ["Some of these results are doubtful; see the notes after them."], "sort": "scission of one of its C–H bonds on the face's metal atoms", "lengths_at_its_top_Å": {"C–H, parting": 1.56}, "reaction_energy_eV": {"r²SCAN+rVV10": -1.21, "rev-vdW-DF2": -0.97, "optB88-vdW": -1.22, "spread": "0.25 eV (21%)"}, "vibrations": "estimated", "log10_prefactor_per_second_at_250_C": 11.9, "notes_on_the_results": {"doubts": ["By r²SCAN+rVV10 at 250 °C its H could return within a second, so its rate holds only if that H is carried off.", "Its saddle wasn't followed down to the reactants and the products."]}}}, "HfO₂": {"note": "These take the layer as given, though r²SCAN+rVV10 doesn't show it to stay at 350 °C.", "cell": "1.19 nm², with 141 atoms in the slab and its layer, 1×1 k-points and a cutoff of 540 eV", "not_searched": ["The clean face's reaction Hf(NMe₂)₄ → Hf(NMe₂)₃* + NMe₂* wasn't searched here."], "whole_molecule": {"held_by": "no bond or hydrogen bond, going by distances", "shortest_distances_Å": {"its N to an inhibitor's H": 2.48}, "height_of_its_Hf_above_the_undisturbed_layer's_highest_heavy_atom_Å": 0.6, "bader_charge_of_the_bound_molecule_e": 0.01, "binding_energy_eV": {"r²SCAN+rVV10": -0.94, "rev-vdW-DF2": -0.76, "optB88-vdW": -1.22, "HSE06-D3(BJ)": -1.06, "ωB97M-V": -1.1, "spread": "0.46 eV (49%)"}, "vibrations": "estimated", "desorption": {"log10_prefactor_per_second_at_250_C": 19.1, "log10_rate_constant_per_second": {"r²SCAN+rVV10": [9.2, 11.1, 12.4], "rev-vdW-DF2": [11.4, 12.9, "at once"], "optB88-vdW": [5.9, 8.5, 10.1], "HSE06-D3(BJ)": [7.8, 10.0, 11.4], "ωB97M-V": [7.3, 9.6, 11.1], "spread": [5.5, 4.4, null]}}}, "fastest_reaction_by_r²SCAN+rVV10_at_250_C": {"equation": "Hf(NMe₂)₄ → HfC₈H₂₄N₄(H)*, with what it took from the face in brackets", "doubts": ["Some of these results are doubtful; see the notes after them."], "sort": "a reaction in which the face's O–H bond parts", "lengths_at_its_top_Å": {"O–H, parting": 1.2, "N–H, forming": 1.34}, "reaction_energy_eV": {"r²SCAN+rVV10": -0.79, "rev-vdW-DF2": -0.58, "optB88-vdW": -1.09, "HSE06-D3(BJ)": -0.82, "ωB97M-V": -0.91, "spread": "0.51 eV (65%)"}, "vibrations": "calculated and estimated", "log10_prefactor_per_second_at_250_C": 10.8, "notes_on_the_results": {"doubts": ["By r²SCAN+rVV10 at 250 °C its product mostly falls back, so its rate rests on the assumed further step, and would be higher if that is quicker.", "Its product has a HfC₈H₂₅N₄ with no bond to the face or the layer. Whether that would stay wasn't calculated."]}}, "other_reactions": [{"equation": "O–H* + Hf(NMe₂)₄ → O–Hf(NMe₂)₃* + HNMe₂", "doubts": ["Some of these results are doubtful; see the notes after them."], "notes_on_the_results": {"doubts": ["The search drew one of the face's own O atoms 2.1 Å up in the products, and the energies include that. No barrier to that was calculated.", "Other bonds changed too, or an inhibitor was pushed up, and the energies include that."]}}, {"equation": "O–[C₃H₉Si]* + Hf(NMe₂)₄ → O–Hf(NMe₂)₃* + [C₃H₉Si]NMe₂, where the inhibitor's group is in square brackets", "doubts": ["Some of these results are doubtful; see the notes after them."], "notes_on_the_results": {"doubts": ["Its saddle wasn't followed down to the reactants and the products.", "Other bonds changed too, or an inhibitor was pushed up, and the energies include that."]}}]}}, "precursor_on_a_layer_with_one_molecule_missing": {"Mo₂N(001)": {"cell": "1.44 nm², with 117 atoms in the slab and its layer, 2×2 k-points and a cutoff of 510 eV", "not_searched": ["No further reaction was searched, since in the learned potential the precursor reacts freely with the face itself."], "whole_molecule": {"held_by": "bonding of its N to the face's Mo", "shortest_distances_Å": {"its N to the face's Mo": 2.25}, "height_of_its_Hf_above_the_undisturbed_layer's_highest_heavy_atom_Å": -2.5, "bader_charge_of_the_bound_molecule_e": -0.33, "binding_energy_eV": {"r²SCAN+rVV10": -3.83, "rev-vdW-DF2": -3.27, "optB88-vdW": -3.42, "spread": "0.56 eV (15%)"}, "vibrations": "estimated", "desorption": {"log10_prefactor_per_second_at_250_C": 24.7, "log10_rate_constant_per_second": {"r²SCAN+rVV10": [-19.7, -11.2, -5.5], "rev-vdW-DF2": [-13.0, -5.8, -0.9], "optB88-vdW": [-14.8, -7.2, -2.1], "spread": [6.7, 5.4, 4.6]}}}, "fastest_reaction_by_r²SCAN+rVV10_at_250_C": {"equation": "Hf(NMe₂)₄ → C₈H₂₃HfN₄* + H*, by C–H scission, on the face's metal atoms", "doubts": ["Some of these results are doubtful; see the notes after them."], "sort": "scission of one of its C–H bonds on the face's metal atoms", "lengths_at_its_top_Å": {"C–H, parting": 1.54}, "reaction_energy_eV": {"r²SCAN+rVV10": -3.95, "rev-vdW-DF2": -3.42, "optB88-vdW": -3.49, "spread": "0.53 eV (13%)"}, "vibrations": "estimated", "log10_prefactor_per_second_at_250_C": 13.3, "notes_on_the_results": {"doubts": ["By r²SCAN+rVV10 at 250 °C its H could return within a second, so its rate holds only if that H is carried off.", "Its saddle wasn't followed down to the reactants and the products."]}}}, "HfO₂": {"note": "These take the layer as given, though r²SCAN+rVV10 doesn't show it to stay at 350 °C.", "cell": "1.19 nm², with 129 atoms in the slab and its layer, 1×1 k-points and a cutoff of 540 eV", "not_searched": ["The clean face's reaction Hf(NMe₂)₄ → Hf(NMe₂)₃* + NMe₂* wasn't searched here."], "whole_molecule": {"held_by": "no bond or hydrogen bond, going by distances", "shortest_distances_Å": {"its H to the face's Hf": 2.69}, "height_of_its_Hf_above_the_undisturbed_layer's_highest_heavy_atom_Å": 0.2, "bader_charge_of_the_bound_molecule_e": 0.01, "binding_energy_eV": {"r²SCAN+rVV10": -1.04, "rev-vdW-DF2": -0.9, "optB88-vdW": -1.33, "HSE06-D3(BJ)": -1.25, "ωB97M-V": -1.15, "spread": "0.43 eV (41%)"}, "vibrations": "estimated", "desorption": {"log10_prefactor_per_second_at_250_C": 19.1, "log10_rate_constant_per_second": {"r²SCAN+rVV10": [8.1, 10.2, 11.6], "rev-vdW-DF2": [9.7, 11.5, 12.7], "optB88-vdW": [4.6, 7.4, 9.3], "HSE06-D3(BJ)": [5.6, 8.2, 9.9], "ωB97M-V": [6.8, 9.1, 10.7], "spread": [5.1, 4.1, 3.4]}}}, "other_reactions": [{"doubts": ["Its top is a structure with a sum of its reacting bonds' lengths held where, in DFT's own scan along that, the force on its spring changed sign.", "Some of these results are doubtful; see the notes after them."], "notes_on_the_results": {"doubts": ["Its top is a constrained structure, and no saddle.", "Other bonds changed too, or an inhibitor was pushed up, and the energies include that."]}}]}}, "comparison": {"about": "These are calculated steps on ideal slabs, and no forecast of whether or where a film grows, even where the methods agree. A rule that we built on such steps called 22 of 50 published cases of selective deposition rightly (44%), where always saying “no selectivity” gets 25. What follows comes from the same states as the rates above. The precursor's uptake is how often an empty site gains it for at least a second. Where the bound molecule stays that long, every collision is assumed to count, less any that a calculated saddle before that state turns back. Otherwise it's the collisions times the chance of its likeliest reaction that leaves its central atom there. It has a range where a product can fall back or carry that atom off, or where the whole molecule, if it ignored its neighbours, would fill most sites but leaves within a second, as the further step that uses that state up takes a second or no time. Where r²SCAN+rVV10 has a by-product leave within that second, its calculated exit is the further step, and gives no range. By our own criterion the inhibitor stays where a lone molecule takes the layer's form within 100 s at 100 Pa, and then can't return to the gas within a second. A form that loses an H to a metal, or an acidic one to a bare metallic nitride's N or a metal's adsorbed O (whose hop to the metal is assumed), stays instead unless it's over 0.2 eV uphill in free energy, with that H adsorbed or gone as H₂ at 0.1 Pa, and always where we lack the H's energy. The layer is then taken to be complete, unless heat removes one of its molecules, or takes one over the top of a scission on a metal (other than a β hydrogen's), within a second, which may only thin it, and the precursor then has no rate. Nor has it where a form that wouldn't last crosses such a top, or loses one of two fragments other than H, sooner than it returns to the gas. Otherwise, where no form stays the surface is taken to be clean, though a few molecules may still break there, and where only another form does, whose layer wasn't calculated, the precursor has no rate. A layer is full by our own cut-off on what a further molecule gains, and a missing molecule's site is as it was before the inhibitor came. Further bonds, cross-links and reactions of a molecule's leftover ligands are left out, and only a few sorts of loss were searched. A form that has given off a by-product is assumed not to return, though on a hydroxylated oxide it might, by taking a neighbouring OH's proton.", "the_inhibitor's_fate": {"Mo₂N(001)": {"note": "These leave out a possible way of decomposing, which wasn't searched.", "r²SCAN+rVV10": ["stays", "stays", "stays"], "rev-vdW-DF2": ["stays", "stays", "thins or decomposes"], "optB88-vdW": ["stays", "stays", "stays"]}, "HfO₂": {"r²SCAN+rVV10": ["stays", "stays", "thins or decomposes"], "rev-vdW-DF2": ["stays", "stays", "thins or decomposes"], "optB88-vdW": ["stays", "stays", "thins or decomposes"], "HSE06-D3(BJ)": ["stays", "stays", "thins or decomposes"], "ωB97M-V": ["stays", "stays", "stays"]}}, "log10_of_the_precursor's_uptake_on_Mo₂N(001)_over_that_on_HfO₂": {"without the inhibitor": {"r²SCAN+rVV10": [0.0, 0.0, 0.0], "rev-vdW-DF2": [0.0, 0.0, 0.2], "optB88-vdW": [0.0, 0.0, 0.0], "spread": [0.0, 0.0, 0.2]}}, "at_250_C": {"the inhibitor": "By r²SCAN+rVV10, on Mo₂N(001) the inhibitor stays, and on HfO₂ it stays. On Mo₂N(001) the layer may decompose far sooner than calculated, by a scission that wasn't searched. On Mo₂N(001) no rate is given for the layer's loss by H₂O. On HfO₂ heat removes a better-held molecule of the layer in about 10^3 s (C₃H₉OSi* + H* → C₃H₁₀OSi, +2.3 eV). What that leaves can differ from the calculated gap. On HfO₂ H₂O removes a better-held molecule of the layer in about 10^-1 s (C₃H₉OSi* + H₂O → C₃H₁₀OSi + OH*, +0.5 eV). What that leaves can differ from the calculated gap. On HfO₂ one more molecule would still lower the free energy, by about 0.8 eV, so a real layer is probably denser, and may block better. The film's own surface is like HfO₂, so in this model further doses of the inhibitor would fare on the film as they do there.", "without the inhibitor": "By r²SCAN+rVV10, on Mo₂N(001) the precursor binds by 4.1 eV and stays, and is assumed to be taken up at every collision, which is an upper limit, as any barrier on its way in is left out. On HfO₂ the precursor is taken up by reacting (O–H* + Hf(NMe₂)₄ → O–Hf(NMe₂)₃* + HNMe₂), at about 10^4 s⁻¹. Its calculated uptake is within tenfold on the two by all 3 methods. It's over 1 s⁻¹ on both by all 3 methods."}}, "run_times": {"about": "Measured hours of all the calculations that this pair draws on, most of which other records share. A card is a GPU.", "programs": ["dft", "dft", "PET-MAD-S 1.6.0", "dft-python", "simple-dftd3 1.7"], "r²SCAN+rVV10": {"core_hours": 4961.18}, "rev-vdW-DF2": {"core_hours": 126.01}, "optB88-vdW": {"core_hours": 151.83}, "HSE06-D3(BJ)": {"core_hours": 12.44, "card_hours": 0.41}, "ωB97M-V": {"core_hours": 35.39, "card_hours": 0.89}, "searches, and other runs": {"core_hours": 1162.77, "card_hours": 0.36}}}